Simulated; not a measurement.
{"formula": "K2NaNiF6", "space_group": "I4/mmm", "property": "orbital make-up of the electronic states", "method": {"name": "r²SCAN+U (U = 2.4 eV on Ni), with Löwdin's projections of the states", "program": "our DFT code", "known_error": "In our tests on eleven compounds of Cr to Ni, VASP's U, which acts on other orbitals than our DFT code's, gave the d states 1 to 9 points more of the valence edge, in one made the lowest empty state another band's, and moved the d states' centre up by up to 0.4 eV and the anion's p down by up to 0.6 in the five where those were compared, while another choice of orbitals often changes a share by 10 to 60% of itself."}, "notes": ["Our DFT code projects the states on free atoms' orbitals, made orthogonal by Löwdin's method, and our own script averages over energy, so counts and shares are approximate.", "A shell's centre is the mean energy of the middle 80% of its filled states, over all its element's atoms, and its marks are the means around their 10% and 90% points. Its count includes its share of the bonds, so a formally empty shell has one too.", "What a shell has below the lowest energy that is counted, as in the 2s bands of N, O and F, is left out, so its count can be short.", "Energies are from the valence-band top, and states are counted down to −12 eV, or −17 for K 3p. A shell may have gaps between its marks, so its centre is a mean and needn't be a level. Weight in a distant band can pull a mark far out, and the centre too.", "The U lowers the filled states of the shell that it acts on and raises the empty ones, so these figures depend on its size.", "The shares of the highest filled and the lowest empty state are means over any states that are degenerate with them. Those within 0.3 eV can differ, since a flatter band nearby can outweigh that state.", "The rest of the states lies in shells that aren't named, such as most elements' outer s, or in no orbital, as between the atoms. Most metals' empty p shells aren't projected on, so their neighbours' counts and shares take in part of that weight.", "The remaining notes are on the crystal's structure and ground state.", "In our tests on five chlorides and bromides, the gap in r²SCAN with a U was up to 1.5 eV too narrow. We have tested no fluoride, whose gap may be several eV too narrow.", "r²SCAN+U can choose the wrong magnetic order, or give one to a crystal that really has none.", "With a U, an order of the d orbitals can distort a crystal far more than it really does."], "caution": "The crystal's structure or ground state is in some doubt; see the notes after the results.", "values": {"filled_shells": {"K 3p": {"electrons_per_atom": 6.0, "centre_eV": -10.62, "lower_mark_eV": -10.7, "upper_mark_eV": -10.5}, "Ni 3d": {"electrons_per_atom": 7.9, "centre_eV": -3.29, "lower_mark_eV": -5.3, "upper_mark_eV": -1.0}, "F 2p": {"electrons_per_atom": 5.7, "centre_eV": -2.52, "lower_mark_eV": -4.6, "upper_mark_eV": -1.2}}, "shares_within_0.3_eV_of_the_valence_band_top_percent": {"F 2p": 65, "Ni 3d": 33, "the rest": 2}, "shares_within_0.3_eV_of_the_conduction_band_bottom_percent": {"Ni 3d": 55, "F 2p": 43, "the rest": 3}, "shares_of_the_highest_filled_state_percent": {"F 2p": 67, "Ni 3d": 32, "the rest": 1}, "shares_of_the_lowest_empty_state_percent": {"Ni 3d": 57, "F 2p": 39, "the rest": 4}, "other_spins_edge_below_the_valence_band_top_eV": 0.91, "other_spins_edge_above_the_conduction_band_bottom_eV": 1.49, "top_and_bottom_have_opposite_spins": false}, "structure": {"cell": {"a": 5.693, "c": 8.384}, "sites": [["K", "4d", 0, 0.5, 0.25], ["Na", "2a", 0, 0, 0], ["Ni", "2b", 0, 0, 0.5], ["F", "4e", 0, 0, 0.2624], ["F", "8h", 0.2747, 0.2747, 0]], "relaxed_in": "r²SCAN+U (U = 2.4 eV on Ni)", "starting_structure": "a calculated one from the Materials Project"}, "ground_state": {"method": "r²SCAN+U", "program": "our DFT code", "energy_above_hull_meV_per_atom": 0, "magnetic_order": "ferromagnetic", "kind_of_order_is_decided_in_this_method": false}, "notes_on_the_results": {"notes": ["The highest energy at which K 3p holds most of the states is −10.50 eV, and the next band begins 4.65 eV above that.", "The remaining notes are on the crystal's structure and ground state.", "The starting structure has space group Fm-3m with 10 atoms in the primitive cell.", "The magnetic order is undecided, since the lowest states are too close to rank with confidence.", "The electrons with a U may settle in several states, and this is the lowest that a search found in this cell.", "The search for the ground state also went on from the structure and moments of another calculation of this crystal, which had ended lower than its usual starts, and whose times aren't counted here. That calculation began from its own structure, in space group I4/mmm, which may have been a measured one."]}, "run_times": {"this_property": ["Our DFT code, r²SCAN+U single point with density of states (10 atoms, 6×6×6 k-mesh, 13×13×13 k-mesh for the density of states, spin-polarised): 32 s on 16 vCPUs (Intel Xeon)."]}}